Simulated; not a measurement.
{"what": "Modifying a surface, as before an etch: added HCl, on bare amorphous HfO₂", "coverage": "1 HCl molecule in the cell, which is 0.8 per nm²", "series": "The coverage changes, through 1, 3, 6, 9, 12 and 18 in the cell.", "method": "Plane-wave PAW DFT in our DFT code, with a smooth cutoff centred on 570 eV, a Γ-centred 2×2 mesh, a dipole correction, and Gaussian smearing of 0.02 eV, extrapolated to zero. Slabs and gases were relaxed in r²SCAN+rVV10. RPBE, rev-vdW-DF2 and HSE06 are single points on the r²SCAN+rVV10 structures and lattice, and of those only rev-vdW-DF2 has dispersion. The cell keeps the untreated lattice, so a modified layer can be strained. Energies have no zero-point, thermal or spin–orbit terms, and none is a barrier. Each slab's energy had a search for lower electronic states, spin-polarised ones included (a lighter one in HSE06). Each gas is the lowest of a few shapes, in each functional's own lowest spin, which needn't be the measured ground state.", "starting_surface": "Hf₂₈H₆O₅₉, over 119.5 Å². The slab was cut from a glass that the learned potential PET-MAD-S 1.6 quenched from the melt, and that r²SCAN+rVV10 relaxed to zero stress. Its lower part is held, and carries three split water molecules. That potential placed the water, and annealed the slab, and r²SCAN+rVV10 then chose among several forms. This is one patch of 1.2 nm² of one glass, whose sites differ from each other and from other patches'.", "search": "Basin hopping with short anneals, on the learned potentials PET-MAD-XS and PET-MAD-S (1.6), which have no spin, tried 4,977 structures, with the added atoms on the surface, in its bonds and beneath it. The lowest structures with other added elements were also tried here, first on a learned potential. The surface's own atoms could move, but none was added or lost. A structure didn't count if a molecule had come off (but for a hydride that hydrogen bonds hold), if two like added atoms had bonded, if one lay among the held atoms, or if it stood over 6 Å above the starting top. DFT calculated 16 of them and relaxed 5, with PET-MAD-S choosing the optimiser's steps. The lowest in this cell needn't be the real surface's form, nor one that it can reach.", "known_errors": "This surface's values haven't been checked against measurements. On elemental metals, r²SCAN+rVV10 overbound 14 measured adatoms by a mean 12% of their bonds (0.41 eV), and RPBE erred by 5%. Against nine measured enthalpies of reactions among main-group gases, the bare electronic energies were off by a mean 2% (0.16 eV) in r²SCAN+rVV10, 8% in RPBE, 5% in rev-vdW-DF2 and 2% in HSE06. Against four of tungsten's fluorides, which also lack spin–orbit coupling, r²SCAN+rVV10 overbound by a mean 7% (0.9 eV). Removal energies haven't been checked against measurements, and aren't etch rates. They can jump by several eV between coverages, with how well the hole heals. Of about 1,600 whose remaining atoms another calculation also reached, a fifth were over 10% lower with the rest in its lowest known form. RPBE's removal energies can be far below the others'. In one test each on Si, TiN and HfO₂, relaxing the slabs in RPBE at its own volume raised them by 1, 5 and 19% (up to 0.65 eV), which closed under a fifth of that difference. A second search, twice as hard and from another seed, ended over 0.05 eV a cell above or below the first in 3 of 78 plain overlayers, and in 33 of 76 rebuilt layers. Those 33 differed by a median 3% of the mean reaction energy (0.04 eV), and four by over 10%. On the same structures and one k-point, VASP differed from our DFT code by a mean 0.7% in both 173 reaction energies (0.01 eV) and 100 removal energies (0.03 eV).", "lowest_structure_in_r²SCAN+rVV10": "The added atoms lie on the surface, and break none of its back bonds. Still whole: 0 of the 1 HCl.", "reaction_energies_eV (negative is downhill)": [{"reaction": "HCl(g) → HCl(surface, split or whole)", "mean_from_the_starting_surface": {"r²SCAN+rVV10": -2.74, "RPBE": -1.83, "rev-vdW-DF2": -2.42, "HSE06": -2.46}, "methods_on_its_sign": "they agree"}], "the_modified_layer": {"about": "All in r²SCAN+rVV10, as means over each group. For the surface's own atoms, two numbers are the values before and after the modification. Bonds are judged by distance. A back bond joins two of the starting surface's atoms, other than H and terminal groups, and counts as broken once it's 25% longer or another atom has gone into it. ICOHP (more negative for a stronger covalent bond, and not a bond energy) and the bond order ICOBI come from our DFT code's own, still provisional projection, and compare only between bonds of the same elements. Bader's charges are left out where their basins are in doubt. Löwdin's depend on the projection, and show only trends.", "added_atoms": [{"atoms": "1 Cl, bonded to 1 Hf", "height_over_those_Å": 2.2, "Bader_charge_e": -0.68, "Löwdin_charge_e": -0.36, "Cl–Hf": {"length_Å": 2.386, "ICOHP_eV": -5.4, "ICOBI": 0.9}}, {"atoms": "1 H, bonded to 1 O", "height_over_those_Å": 0.82, "Bader_charge_e": 0.61, "Löwdin_charge_e": 0.43, "H–O": {"length_Å": 0.961, "ICOHP_eV": -9.27, "ICOBI": 0.79}}], "lowest_and_highest_added_atom_over_the_starting_top_Å": [0.37, 0.53], "mean_distance_to_the_nearest_like_added_atom_Å": {"Cl": 10.82, "H": 10.82}, "the_surface's_atoms": [{"atoms": "1 Hf, bonded to 1 Cl of the added atoms", "rise_Å": 0.18, "Bader_charge_e": [2.67, 2.68], "change_of_Löwdin_charge_e": -0.1, "back_bonds_an_atom": {"before": 5.0, "kept": 5.0}, "kept_back_bonds": {"to": "O", "length_Å": [2.064, 2.136], "ICOHP_eV": [-5.54, -4.6], "ICOBI": [0.715, 0.57]}}, {"atoms": "1 O, bonded to 1 H of the added atoms", "rise_Å": 0.02, "Bader_charge_e": [-1.26, -1.31], "change_of_Löwdin_charge_e": -0.04, "back_bonds_an_atom": {"before": 2.0, "kept": 2.0}, "kept_back_bonds": {"to": "Hf", "length_Å": [1.986, 2.174], "ICOHP_eV": [-6.79, -4.23], "ICOBI": [0.933, 0.51]}}], "broken_back_bonds_in_the_cell": 0}, "levels_eV": {"about": "The edges are the highest filled and lowest empty levels on the mesh, from the vacuum over the top face. The whole slab's are often states of its untreated back, so the upper half's take only levels with a third or more of their weight above about the starting slab's middle, and can jump by 1 eV or more as a level crosses that share. They are a thin slab's, which may be surface states, and aren't the bulk's ionisation energy or electron affinity.", "edges": {"r²SCAN+rVV10": {"before": {"whole_slab": [-7.07, -2.8], "upper_half": [-7.07, -2.8]}, "after": {"whole_slab": [-7.13, -2.76], "upper_half": [-7.13, -2.76]}}, "HSE06": {"before": {"whole_slab": [-7.76, -2.43], "upper_half": [-7.76, -2.43]}, "after": {"whole_slab": [-7.84, -2.37], "upper_half": [-7.84, -2.37]}}}, "rise_of_the_vacuum_level_over_the_held_atoms'_potential": {"r²SCAN+rVV10": 0.08, "RPBE": 0.09, "rev-vdW-DF2": 0.06, "HSE06": 0.09}}, "other_structures": {"others_that_r²SCAN+rVV10_relaxed_to_within_0.01_to_0.2_eV_a_cell": 3, "some_with_other_sites_or_bonds (which needn't be the next lowest)": [{"r²SCAN+rVV10_energy_above_this_one_eV_a_cell": 0.13, "added_atoms": "1 Cl bonded to 1 Hf; 1 H bonded to 1 O. Broken bonds of the surface's own: 1. New ones: 1."}]}, "structure": {"about": "Relaxed in r²SCAN+rVV10, in Cartesian Å, and without its 58 deepest atoms.", "cell": [[11.045, 0.0, 0.0], [-0.301, 10.819, 0.0], [0.0, 0.0, 31.0]], "added": ["Cl 2.98 7.09 13.67", "H 2.71 10.36 13.51"], "others": ["O 4.46 2.95 13.10", "O 3.13 10.64 12.69", "O 6.64 0.27 12.65", "O 6.26 5.76 12.34", "Hf 4.99 1.25 12.19", "O 0.97 4.95 11.83", "O 1.03 8.64 11.82", "Hf 5.07 4.27 11.75", "O 9.59 6.78 11.67", "Hf 2.10 6.79 11.47", "O 9.70 10.45 11.44", "Hf 7.67 10.77 11.27", "O 6.32 2.57 11.22", "Hf 7.59 6.54 11.20", "O 3.42 5.25 11.13", "O 1.56 1.24 11.10", "Hf 1.94 3.28 11.02", "O 7.93 8.67 10.95", "Hf 10.28 8.55 10.80", "Hf 2.28 10.08 10.77", "O 8.41 4.72 10.68", "Hf 10.40 5.16 10.61", "O 3.83 2.84 10.57", "O 4.45 0.22 10.54", "O 8.75 1.66 10.40", "O 3.07 8.12 10.26", "O -0.06 3.13 10.20", "Hf 10.75 1.05 10.03", "O 0.49 6.84 9.95", "O 0.47 9.93 9.72", "O 5.77 4.44 9.63", "Hf 7.47 3.13 9.62", "O 6.68 10.45 9.58", "O 6.77 6.89 9.41", "O 2.04 4.08 9.14"]}, "run_times": ["r²SCAN+rVV10 relaxation of the starting surface in our DFT code, with other functionals' single points (93 atoms): 1,091 s on 16 vCPUs (AMD EPYC).", "r²SCAN+rVV10 relaxations of a gas in our DFT code, with other functionals' single points (2 atoms): 291 s on 8 vCPUs (AMD EPYC).", "relaxations with the treatment undone, on the learned potential PET-MAD-S (1.6): 44 s on 16 vCPUs (AMD EPYC).", "HSE06 single points in our DFT code, from r²SCAN+rVV10's states (93 atoms): 49 s on one H200.", "basin hopping on the learned potentials PET-MAD-XS and PET-MAD-S (1.6), 2 runs (95 atoms): 776 to 778 s each on 16 vCPUs (AMD EPYC).", "r²SCAN+rVV10 relaxations of a coverage's candidates in our DFT code, with other functionals' single points (95 atoms): 2,007 s on 16 vCPUs (AMD EPYC).", "relaxations with a learned potential, and not DFT (95 atoms): 1 s on one shared H100.", "a look for atoms to remove, on the learned potential PET-MAD-S (1.6): 4 s on 16 vCPUs (Intel Xeon).", "HSE06 single points in our DFT code, from r²SCAN+rVV10's states (95 atoms): 1,454 s on 32 vCPUs (AMD EPYC)."]}